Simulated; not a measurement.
{"formula": "LaMgON", "space_group": "Pmc2_1", "property": "spontaneous polarisation and its reversal", "method": {"name": "r²SCAN, by the Berry phase along a path from a relaxed non-polar structure, at 0 K", "program": "The DFT code, with our own scripts for that structure, the path, the branch and the barrier", "known_error": "In our tests on 22 ferroelectric phases, the polarisation at 0 K was typically 28% from the one measured at finite temperature and usually too high, by half or more in all five with barriers under 5 meV per atom. At worst it was 6.6 times the measured one in SrBi₂Ta₂O₉ and 3.5 times in Sn₂P₂S₆, or 1.9 and 2.3 times other published values, which we took up only after seeing those misses. No measurement tests the barrier or the field."}, "notes": ["The polarisation is the change from the reference, a non-polar structure halfway to the reversed crystal, on the one branch that the Berry phase follows over 6 points of a path from there to the crystal, which are interpolated and not relaxed. It is the charge that this route carries, and one that moves other atoms, or turns whole molecules, can give another size or the opposite sign.", "The reference was relaxed with its symmetry held, and is given with its own axes, origin and order of sites.", "The shifts of the crystal's sites run from the reference to the crystal, and are measured from the mean of the O atoms.", "The reference is the top of the path. Another route could be easier.", "The ideal field comes from the path's steepest slope of the energy against the polarisation, with the whole crystal turning over at once. Real crystals switch at far lower fields, by moving the walls between domains, if they don't break down first.", "References were sought only in the crystal's primitive cell. An antipolar order that needs a larger cell wasn't tried, and could lie far lower, even below the crystal.", "The remaining notes are on the crystal's structure and ground state.", "The gap in r²SCAN is typically 20 to 30% too narrow, by our tests."], "caution": "Some of these results are doubtful; see the notes after them.", "values": {"spontaneous_polarisation_μC_per_cm2": 54.3, "switching_barrier_upper_bound_meV_per_atom": 67.3, "polar_well_depth_upper_bound_meV_per_atom": 67.3, "ideal_switching_field_upper_bound_MV_per_cm": 18.9, "its_components_along_the_axes_μC_per_cm2": {"c": -54.3}, "quanta_between_branches_μC_per_cm2": {"c": 66.8}, "shifts_along_the_polarisation_Å": {"La": 0.69, "Mg": 0.78, "O": 0.0, "N": 0.47}, "reference_band_gap_eV": 0.97, "reference_energy_above_the_crystal_meV_per_atom": 67.3, "reference_structure": {"space_group": "Pmma", "cell": {"a": 5.129, "b": 4.009, "c": 6.499}, "sites": [["La", "2e", 0.25, 0, 0.1957], ["Mg", "2f", 0.25, 0.5, 0.6709], ["O", "2f", 0.25, 0.5, 0.3687], ["N", "2e", 0.25, 0, 0.8113]]}}, "structure": {"cell": {"a": 3.982, "b": 6.023, "c": 5.467}, "sites": [["La", "2a", 0, 0.2115, 0], ["Mg", "2b", 0.5, 0.3159, 0.4831], ["O", "2b", 0.5, 0.379, 0.1256], ["N", "2a", 0, 0.1822, 0.5398]], "relaxed_in": "r²SCAN", "starting_structure": "a calculated one from the Open Quantum Materials Database"}, "ground_state": {"method": "r²SCAN", "program": "dft", "energy_above_hull_meV_per_atom": 147, "magnetic_order": "none"}, "notes_on_the_results": {"notes": ["The path has a gap at every point that was calculated.", "The search went on to far references, which take a large shear, or a shift of over 1.2 Å for some atom or 0.56 Å as a root mean square. Their paths' values are printed only for comparison, since a real crystal may well not switch by so long a route.", "A far one, in space group P4/mmm, lies 204 meV per atom above the crystal. Its unrelaxed path's barrier is 204 meV per atom, and it carries 54.3 μC/cm²."]}, "run_times": {"this_property": ["r²SCAN relaxation, 4 runs (8 atoms): from 11 s (150 k-points, 5 steps) to 18 s (72 k-points, 7 steps) on 4 vCPUs, summing to 62 s.", "r²SCAN single point, 3 runs: from 4 s (4 atoms, 576 k-points) to 8 s (8 atoms, 280 k-points) on 4 vCPUs (AMD EPYC), summing to 18 s.", "r²SCAN single point with band energies, 4 runs: from 7 s (4 atoms, 360 k-points, bands at 15 k-points) to 11 s (8 atoms, 160 k-points, bands at 8 k-points) on 4 vCPUs, summing to 38 s.", "r²SCAN single point with Berry-phase polarisation, 16 runs (8 atoms): from 30 s (704 k-points) to 74 s (864 k-points) on 4 vCPUs (Intel Xeon), summing to 15 min.", "Together these used 69 vCPU-minutes."]}}